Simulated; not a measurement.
{"formula": "Y6ZnBi2", "space_group": "P-62m", "property": "a calculation that gave no result", "of": {"calculation": "magnetocrystalline anisotropy", "settings": {"functional": "r2SCAN", "self-consistent": false}}, "method": {"name": "magnetocrystalline anisotropy, for the crystal as relaxed in r²SCAN+rVV10", "program": "dft"}, "notes": ["The remaining notes are on the crystal's structure and ground state.", "r²SCAN+rVV10 can give a metal moments that are too large, or that the real one lacks, and can choose the wrong order."], "structure": {"cell": {"a": 8.295, "c": 4.316}, "sites": [["Y", "3f", 0.4071, 0, 0], ["Y", "3g", 0.7604, 0, 0.5], ["Zn", "1a", 0, 0, 0], ["Bi", "2d", "1/3", "2/3", 0.5]], "relaxed_in": "r²SCAN+rVV10", "starting_structure": "a calculated one from the Alexandria database"}, "ground_state": {"method": "r²SCAN+rVV10", "program": "dft", "energy_above_hull_meV_per_atom": 0, "magnetic_order": "ferromagnetic"}, "notes_on_the_results": {"notes": ["The anisotropy is not settled, since the spins' response to spin–orbit coupling could not be solved."]}, "run_times": {"this_calculation": ["r²SCAN single point with force-theorem magnetic anisotropy, stopped by an error (9 atoms, 225 k-points, spin-polarised): 3.6 min on 16 vCPUs (Intel Xeon)."]}}